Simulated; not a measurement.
{"formula": "La2CuIrO6", "space_group": "C2/m", "property": "magnetic ground state among collinear orders", "method": {"name": "r²SCAN", "program": "The DFT code, and the DFT code for spin–orbit coupling, in r²SCAN's locally collinear form", "known_error": "On insulators without a U in our tests, it told rightly whether a magnet has a net moment or is an antiferromagnet in 124 of 135, missed measured ordered moments by 0.4 μB on average, and gave an order to 9 of 22 that really have none. Its competing phases and elements may have used any of our builds. Put on one zero, their energies agreed within 0.13 meV per atom in nine of ten, but about one magnetic run in fifty ended in another state."}, "notes": ["The moments are spins alone, and a site's is that within a sphere whose radius is about 0.4 of its atom's shortest bond. That holds only a third to three quarters of a 4d or 5d ion's spin.", "A label such as O2 counts that element's sites, in the structure's order.", "The values with spin–orbit coupling rest on a further run, with no atom moved and the spins started along c. All the others leave it out.", "r²SCAN binds monovalent Cu in oxides too weakly against divalent Cu and the metal, by about 0.1 eV for each Cu atom in our test against measurement. So it makes Cu₂O unstable against CuO and Cu, though the real one is stable.", "The magnetic orders were compared without spin–orbit coupling, which is strong on Ir, and can change which is lowest."], "caution": "Some of these results are doubtful; see the notes after them.", "values": {"magnetic_order": "antiferromagnetic", "kind_of_order_is_decided_in_this_method": false, "net_moment_μB_per_formula_unit": 0.0, "site_moments_μB": {"Cu": [0.6, -0.6], "Ir": [0.55, -0.55], "O2": [0.15, -0.15]}, "with_spin_orbit": {"sizes_of_spin_moments_μB": {"Cu": 0.61, "Ir": 0.37}}, "without_it_on_the_same_k_points": {"sizes_of_spin_moments_μB": {"Cu": 0.61, "Ir": 0.55}}, "list_of_orders": [{"order": "the ground state's order (spins opposed in none of the Cu–Ir pairs at 3.83 Å, all at 4.30 Å and none of the Cu–Cu pairs at 5.37 Å)", "energy_meV_per_magnetic_atom": -0.5}, {"order": "parallel spins", "energy_meV_per_magnetic_atom": 0}, {"order": "spins opposed in half of the Cu–Ir pairs at 3.83 Å, all at 4.30 Å and all of the Cu–Cu pairs at 5.37 Å", "energy_meV_per_magnetic_atom": 7.3}, {"order": "Cu opposed to Ir (spins opposed in all of the Cu–Ir pairs at 3.83 Å, all at 4.30 Å and none of the Cu–Cu pairs at 5.37 Å) (0.4 μB on Ir)", "energy_meV_per_magnetic_atom": 29}]}, "structure": {"cell": {"a": 10.28, "b": 5.374, "c": 5.461, "beta": 123.17}, "sites": [["La", "4i", 0.2536, 0, 0.7417], ["Cu", "2a", 0, 0, 0], ["Ir", "2d", 0, 0.5, 0.5], ["O", "4i", 0.2656, 0, 0.1805], ["O", "8j", 0.0579, 0.248, 0.3101]], "relaxed_in": "r²SCAN", "starting_structure": "a calculated one from the Alexandria database"}, "ground_state": {"method": "r²SCAN", "program": "The DFT code, and the DFT code for spin–orbit coupling, in r²SCAN's locally collinear form", "energy_above_hull_meV_per_atom": 36}, "notes_on_the_results": {"notes": ["By their coarse meshes of k-points, the list's energies can be several meV off.", "Another structure of this formula, one built by analogy with a form of La₂CuSnO₆, in space group P2_1/m, lies 20 meV per atom below the crystal.", "The magnetic order is undecided, since the lowest states are too close to rank with confidence. One of them has a net moment of 2.0 μB per formula unit, and the values are for another. Spins are parallel out to 3.83 Å, and opposed in all of the Cu–Ir pairs at 4.30 Å and in none of the Cu–Cu pairs at 5.37 Å. The spins form alternating (100) layers, 4.3 Å apart. The pairs that O bridges at over 140° are Cu–O–Ir at 3.83 Å (151°), all parallel; and Cu–O–Ir at 4.30 Å (156°), all opposed.", "This is the lowest state found from ten collinear starts. The list's distances and energies, per Cu or Ir atom, are from rougher runs with fewer k-points, on the structure relaxed from parallel spins. With the two compared states relaxed and with the full k-points, this state lies 0.5 meV per Cu or Ir atom below parallel spins. The gap depends on the order: in r²SCAN and on the same k-points, another state, with a net moment of 2.0 μB per formula unit, has no gap. The list leaves out further states, from +8.1 up.", "Without a U, the gap in r²SCAN of a compound with moments on an open d shell can be several times too narrow.", "The two runs' gaps are 0.30 eV with the coupling and 0.25 eV without it. The gap with the coupling is given as it stands, so its difference from the ground state's own gap includes the change of PAW data. The spins' common axis was held where it started, and another may be lower in energy.", "With spin–orbit coupling, Ir's spin density can point many ways within each atom, and r²SCAN has no unique form for that. The run with it takes the locally collinear form, which follows the spin's direction at each point. The gap and Ir's spin can depend strongly on that choice, and on the code. The projected form, which is the DFT code's default and takes only the spin along one axis, tends to give narrower gaps, and the multicollinear form wider ones. None is known to be the most accurate.", "The integral of the spin density's size, whatever its direction, is 2.01 μB per formula unit with the coupling and 2.16 without it."]}}